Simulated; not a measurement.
{"formula": "NbMnRh6", "space_group": "P4/mmm", "property": "plasma frequency and Fermi velocity", "method": {"name": "r²SCAN", "program": "The DFT code and BoltzTraP2 26.3.1", "known_error": "In our tests on 28 metals, its plasma frequencies missed the measured ones by 13% in the median and were mostly too high, most of all in the magnets Fe and FeSn, at 1.7 and 2.6 times the measured."}, "notes": ["BoltzTraP2 interpolated the bands from 7407 irreducible k-points. The sums over the Fermi surface are at 300 K, without spin–orbit coupling, averaged over magnetic domains. The plasma frequency is Drude's, unscreened. All electrons are taken to have one mean free path λ, which isn't calculated. Correlations that make electrons heavier are left out.", "These are the figures of the magnetic order that is given, and can change much with that order.", "The remaining notes are on the crystal's structure and ground state.", "r²SCAN can give a metal moments that are too large, or that the real one lacks, and can choose the wrong order."], "values": {"plasma_frequency_eV": 4.29, "rms_fermi_velocity_1e5_m_per_s": 3.66, "resistivity_times_mean_free_path_1e-16_ohm_m2": 10.7, "lowest_plasma_frequency_eV": 4.23, "highest_plasma_frequency_eV": 4.4, "resistivity_times_mean_free_path_along_best_axis_1e-16_ohm_m2": 9.59, "resistivity_times_mean_free_path_along_worst_axis_1e-16_ohm_m2": 11.3}, "structure": {"cell": {"a": 5.435, "c": 3.83}, "sites": [["Nb", "1a", 0, 0, 0], ["Mn", "1c", 0.5, 0.5, 0], ["Rh", "2f", 0, 0.5, 0], ["Rh", "4k", 0.2512, 0.2512, 0.5]], "relaxed_in": "r²SCAN", "starting_structure": "a calculated one from the Alexandria database"}, "ground_state": {"method": "r²SCAN", "program": "dft", "energy_above_hull_meV_per_atom": 3, "magnetic_order": "antiferromagnetic"}, "notes_on_the_results": {"notes": ["The plasma frequency is 4.23 eV in the ab plane and 4.40 along c, with a root mean square of 4.29. On their own k-mesh, these sums have 0.74 states per eV and atom at the Fermi level.", "The resistivity times λ is 11.3 × 10⁻¹⁶ Ω m² in the ab plane and 9.59 along c, with a harmonic mean of 10.7."]}, "run_times": {"this_property": ["r²SCAN single point with band energies, 53 runs (16 atoms, 420 k-points, spin-polarised): from 37 s (bands at 70 k-points) to 95 s (bands at 296 k-points) on 16 vCPUs (AMD EPYC), summing to 62 min.", "BoltzTraP2, band interpolation and Boltzmann transport, 5 runs (16 atoms, 34 bands): from 5 s (70 irreducible k-points) to 71 s (2,736 irreducible k-points) on 4 vCPUs, summing to 1.8 min.", "BoltzTraP2, band interpolation and Boltzmann transport (16 atoms, 34 bands, 7,407 irreducible k-points): 5.5 min on 32 vCPUs (AMD EPYC).", "Together these used 20 vCPU-hours."]}}